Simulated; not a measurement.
{"formula": "Ba2LaInTe5", "space_group": "Cmc2_1", "property": "effective masses", "method": {"name": "r²SCAN+rVV10 without spin–orbit coupling or phonons, as the bare bands' conductivity masses, averaged over each edge's carriers at 300 K", "program": "The DFT code and BoltzTraP2 26.3.1", "known_error": "In our tests against HSE06 with spin–orbit coupling, r²SCAN's mean masses were 8% off for the electrons of 12 semiconductors and 13% off for the holes of nine, which were mostly too light."}, "notes": ["A carrier's mass is the harmonic mean over directions.", "The distance to the next band is the least at one k-point, among the states within 0.1 eV of the edge.", "Spin–orbit coupling on its heavy atoms can change the masses markedly.", "The remaining notes are on the crystal's structure and ground state.", "Without spin–orbit coupling, a narrow gap in r²SCAN+rVV10 of a compound of Sb, Te, Hg or Tl can be too wide as well as too narrow.", "With spin–orbit coupling a gap in r²SCAN+rVV10 is usually too narrow, so it needn't be nearer the real one than the gap without."], "values": {"electron_mass_mₑ": 0.25, "electron_masses_by_direction_mₑ": {"along a": 0.15, "along c": 0.25, "along b": 0.8}, "electron_density_of_states_mass_mₑ": 0.28, "effective_density_of_conduction_states_at_300_K_per_cm3": 3.6e+18, "conduction_bottom_at": "Γ", "distance_to_the_next_conduction_band_eV": 0.47, "hole_mass_mₑ": 0.88, "hole_masses_by_direction_mₑ": {"along b": 0.39, "along a": 1.9, "along c": 2.9}, "hole_density_of_states_mass_mₑ": 1.2, "effective_density_of_valence_states_at_300_K_per_cm3": 3.3e+19, "valence_top_at": "Γ", "distance_to_the_next_valence_band_eV": 0.0}, "structure": {"cell": {"a": 4.631, "b": 20.497, "c": 14.202}, "sites": [["Ba", "4a", 0, 0.1173, 0], ["Ba", "4a", 0, 0.1267, 0.3629], ["La", "4a", 0, 0.2083, 0.664], ["In", "4a", 0, 0.4439, 0.2479], ["Te", "4a", 0, 0.0449, 0.6323], ["Te", "4a", 0, 0.2929, 0.0118], ["Te", "4a", 0, 0.3129, 0.3241], ["Te", "4a", 0, 0.3604, 0.6796], ["Te", "4a", 0, 0.496, 0.9203]], "relaxed_in": "r²SCAN+rVV10", "starting_structure": "a calculated one from the Alexandria database"}, "ground_state": {"method": "r²SCAN+rVV10", "program": "dft", "energy_above_hull_meV_per_atom": 0, "magnetic_order": "none"}, "run_times": {"this_property": ["r²SCAN+rVV10 single point with band energies, 6 runs (18 atoms, 40 k-points): from 28 s (bands at 26 k-points) to 2.7 min (bands at 320 k-points) on 16 vCPUs (AMD EPYC), summing to 10 min.", "BoltzTraP2, band interpolation and Boltzmann transport (18 atoms, 8 bands, 410 irreducible k-points): 9 s on 4 vCPUs (AMD EPYC).", "Together these used 2.8 vCPU-hours."]}}